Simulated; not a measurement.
{"formula": "C14H20O3S", "space_group": "C2", "property": "relaxed structure and formation energy", "method": {"name": "r²SCAN+rVV10", "program": "dft", "known_error": "On molecular and organic crystals with hydrogen in our tests, none with a Hubbard U, it put 14 formation energies 0.1 eV per atom below their measured enthalpies, and made volumes 5% too small, on average. Its competing phases and elements may have used any of our builds. Put on one zero, their energies agreed within 0.13 meV per atom in nine of ten, but about one magnetic run in fifty ended in another state."}, "notes": ["DFT took every step of the relaxation. No distortion of lower symmetry was looked for, except any that an order of spins or orbitals brings, so the crystal may be unstable against one.", "The hull is built from a list of measured and predicted phases of these elements, in the same method. Most of those were relaxed by a learned potential and then loosely by DFT, which in a few left the potential's cell as it was.", "The formation energy leaves out zero-point energy, which matters with so much hydrogen.", "The cohesive energy is relative to free atoms, and not to free molecules.", "An organic compound can lie far above the hull and still keep, since its bonds change only over high barriers.", "The groups are judged by their atoms' distances, and leave out bonds to metals.", "A label such as C1 counts that element's sites, in the structure's order.", "The formation energy is relative to graphite, H₂ molecules, O₂ molecules and orthorhombic S₈.", "Our list of phases has no other structure of this formula, so none was compared.", "In a crystal of molecules, the gap in r²SCAN+rVV10 was typically 35 to 45% narrower than by G₀W₀ in our tests."], "structure": {"cell": {"a": 16.615, "b": 9.547, "c": 8.598, "beta": 89.25}, "sites": [["C", "4c", 0.0046, 0.0024, 0.245], ["C", "4c", 0.03, 0.1357, 0.1977], ["C", "4c", 0.0533, 0.8875, 0.2085], ["C", "4c", 0.0728, 0.9831, 0.6665], ["C", "4c", 0.1012, 0.1539, 0.114], ["C", "4c", 0.1022, 0.5753, 0.9537], ["C", "4c", 0.1156, 0.5774, 0.4079], ["C", "4c", 0.1252, 0.9037, 0.1266], ["C", "4c", 0.1292, 0.3347, 0.5155], ["C", "4c", 0.138, 0.5, 0.8187], ["C", "4c", 0.148, 0.0369, 0.078], ["C", "4c", 0.1497, 0.4887, 0.5378], ["C", "4c", 0.1882, 0.6068, 0.9051], ["C", "4c", 0.2402, 0.5088, 0.5482], ["H", "4c", -0.0073, 0.2261, 0.2249], ["H", "4c", 0.0345, 0.7839, 0.2459], ["H", "4c", 0.0505, 0.5643, 0.4009], ["H", "4c", 0.0904, 0.873, 0.6623], ["H", "4c", 0.0596, 0.6577, 0.9284], ["H", "4c", 0.0676, 0.02, 0.5465], ["H", "4c", 0.0641, 0.3202, 0.5138], ["H", "4c", 0.0918, 0.5179, 0.0608], ["H", "4c", 0.1211, 1.0436, 0.7187], ["H", "4c", 0.1292, 0.6878, 0.4282], ["H", "4c", 0.1205, 0.2569, 0.0757], ["H", "4c", 0.1545, 0.2698, 0.6072], ["H", "4c", 0.1435, 0.5467, 0.2977], ["H", "4c", 0.1635, 0.8149, 0.1013], ["H", "4c", 0.1541, 0.3903, 0.8329], ["H", "4c", 0.1539, 0.2983, 0.4042], ["H", "4c", 0.2005, 0.7066, 0.8496], ["H", "4c", 0.2324, -0.019, 0.5636], ["H", "4c", 0.2335, 0.9423, 0.3625], ["H", "4c", 0.255, 0.6179, 0.5728], ["O", "4c", 0.1081, 0.5411, 0.6765], ["O", "4c", 0.2236, 0.1722, 0.8581], ["O", "4c", 0.2409, 0.4224, 0.0996], ["S", "4c", 0.2366, 0.0572, 0.9652]], "relaxed_in": "r²SCAN+rVV10", "before_relaxation": {"source": "a measured one from the Crystallography Open Database", "space_group": "C2", "cell": {"a": 16.72, "b": 9.987, "c": 8.832, "beta": 90.31}, "sites": [["C", "4c", 0.0102, 0, 0.2434], ["C", "4c", 0.0348, 0.126, 0.2003], ["C", "4c", 0.0559, 0.8919, 0.2059], ["C", "4c", 0.0666, 0.9813, 0.6682], ["C", "4c", 0.1039, 0.144, 0.1154], ["C", "4c", 0.1044, 0.5652, 0.9454], ["C", "4c", 0.1146, 0.5721, 0.417], ["C", "4c", 0.1261, 0.9077, 0.1238], ["C", "4c", 0.1338, 0.3513, 0.5225], ["C", "4c", 0.1433, 0.4982, 0.814], ["C", "4c", 0.1485, 0.0347, 0.0781], ["C", "4c", 0.1541, 0.4956, 0.5395], ["C", "4c", 0.1895, 0.6012, 0.9038], ["C", "4c", 0.2405, 0.5214, 0.5515], ["H", "4c", 0.0047, 0.2002, 0.2283], ["H", "4c", 0.04, 0.8067, 0.2356], ["H", "4c", 0.06, 0.5435, 0.4073], ["H", "4c", 0.0617, 0.9042, 0.6039], ["H", "4c", 0.0629, 0.6305, 0.9241], ["H", "4c", 0.0763, 0.0593, 0.6074], ["H", "4c", 0.0842, 0.3428, 0.4681], ["H", "4c", 0.0962, 0.5126, 0.0364], ["H", "4c", 0.1104, 0.9686, 0.7374], ["H", "4c", 0.1161, 0.6659, 0.4408], ["H", "4c", 0.1194, 0.2292, 0.0847], ["H", "4c", 0.1286, 0.3113, 0.6208], ["H", "4c", 0.142, 0.5566, 0.3234], ["H", "4c", 0.1574, 0.8338, 0.0999], ["H", "4c", 0.1587, 0.404, 0.8251], ["H", "4c", 0.1754, 0.3068, 0.4676], ["H", "4c", 0.1967, 0.6883, 0.8546], ["H", "4c", 0.235, 0.007, 0.5452], ["H", "4c", 0.2363, 0.9617, 0.3753], ["H", "4c", 0.2491, 0.6123, 0.5828], ["O", "4c", 0.1126, 0.5395, 0.6754], ["O", "4c", 0.2223, 0.1635, 0.8645], ["O", "4c", 0.2437, 0.4266, 0.0959], ["S", "4c", 0.2353, 0.0542, 0.9674]]}}, "values": {"formation_energy_eV_per_atom": -0.2, "energy_above_hull_meV_per_atom": 171, "cohesive_energy_eV_per_atom": 4.58, "band_gap_eV": 4.06, "gap_is_direct": false, "least_direct_gap_eV": 4.09, "density_g_per_cm3": 1.31, "volume_Å3_per_atom": 8.97, "magnetic_order": "none", "covalent_groups_of_non_metals_per_formula_unit": {"C14H20O3S": 1}, "dimensions_of_bonding": 0, "is_polar": true, "nearest_neighbours_Å": {"C–H": 1.08, "C–O": 1.38, "C–C": 1.39, "O–S": 1.45}, "neighbours": {"C1": "3 C (2 at 1.40 and 1 at 1.50 Å)", "C2, C3, C5 and C8": "1 H at 1.08 to 1.09 Å and 2 C at 1.39 to 1.40 Å (C–C–C 119 to 121°)", "C4, C7, C9 and C14": "3 H at 1.09 to 1.10 Å and 1 C at 1.50 to 1.52 Å", "C6": "2 H at 1.08 Å (116° apart) and 2 C at 1.48 and 1.51 Å (C–C–C 61°)", "C10": "1 H at 1.09 Å, 1 O at 1.38 Å and 2 C at 1.48 and 1.52 Å", "C11": "2 C at 1.39 Å (121° apart) and 1 S at 1.76 Å", "C12": "1 O at 1.46 Å and 3 C at 1.52 Å", "C13": "1 H at 1.08 Å, 2 C at 1.51 and 1.52 Å (C–C–C 59°) and 1 S at 1.75 Å", "H1, H2, H3, H4, H5, H6, H7, H8, H9, H10, H11, H12, H13, H14, H15, H16, H17, H18, H19 and H20": "1 C at 1.08 to 1.10 Å", "O1": "2 C at 1.38 and 1.46 Å (117° apart)", "O2 and O3": "1 S at 1.45 Å", "S": "2 O at 1.45 Å (118° apart) and 2 C at 1.75 and 1.76 Å"}, "lowest_mixture_of_other_formulas": [{"formula": "CH4", "space_group": "I-43m", "share_of_atoms": 0.461, "formation_energy_eV_per_atom": -0.258, "structure_is_from": "the Materials Project"}, {"formula": "C", "share_of_atoms": 0.276}, {"formula": "H2O", "space_group": "R-3", "share_of_atoms": 0.237, "formation_energy_eV_per_atom": -1.067, "structure_is_from": "the Materials Project"}, {"formula": "S", "share_of_atoms": 0.026}], "energy_above_that_mixture_meV_per_atom": 171}, "measured": ["Measured at 296 K: a = 16.720 Å, b = 9.987 Å, c = 8.832 Å and β = 90.31° (Kotozaki et al., Chem. Commun., 2017; COD 7120800). The relaxed volume is 7.5% smaller. In the measured cell, the relaxed fractional coordinates put every atom but H within 0.20 Å of its measured place, and every H within 0.79 Å. A measured place of H is often rough, above all where it was found with X-rays, which hardly see H and put it too near the atom that it is bonded to. One C atom's 3 nearest C in the measured crystal lie at a mean of 1.48 Å, and in the relaxed one the same atoms lie at a mean of 1.52 Å. Either the calculation or the measurement may be at fault, since published coordinates are often much less sure than the cell."], "notes_on_the_results": {"notes": ["Its volume ends 8% smaller than in the measured structure from which it began. The calculation leaves out thermal and zero-point expansion.", "The strongest bonds, judged by their lengths, form separate C₁₄H₂₀O₃S groups, and the shortest contact between those is H–H at 2.15 Å. Between atoms other than H it is O–O at 3.18 Å.", "No moments survive from a start with parallel spins.", "The band gap is indirect, from a point near k = (0.45, 0.07, −0.1) to the zone-boundary point k = (0, 0, 0.5). The least direct gap lies at the zone-boundary point k = (0, 0, 0.5). Here k is in the reciprocal axes of the conventional cell."]}, "run_times": {"relaxation_and_ground_state": ["The learned potential PET-MAD, first guess at the structure, which DFT may not use (76 atoms): 71 s on 4 vCPUs (Intel Xeon).", "r²SCAN+rVV10 single point, 2 runs (76 atoms, 18 k-points, spin-polarised): 21 s each on 16 vCPUs (AMD EPYC).", "r²SCAN+rVV10 relaxation, 5 runs (76 atoms): from 24 s (72 k-points, 2 steps) to 48 s (18 k-points, 14 steps) on 16 vCPUs (AMD EPYC), summing to 3.2 min.", "r²SCAN+rVV10 single point with band energies, 3 runs (76 atoms, 18 k-points): from 19 s (bands at 15 k-points) to 60 s (bands at 56 k-points) on 16 vCPUs, summing to 1.9 min.", "Together these used 99 vCPU-minutes."]}}